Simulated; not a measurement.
{"material": "amorphous Ti₀.₈Zr₀.₂O₂ on Ge", "family": "amorphous insulators on silicon, germanium and other cubic channels", "design": {"channel": "Ge", "host": "Ti", "guest": "Zr", "share": 0.2, "nitrogen": 0}, "what": "one periodic stack of amorphous Ti₀.₈Zr₀.₂O₂ and Ge(001), with two interfaces", "formula": "Ti32Zr8Ge88O96", "method": "A stack is periodic, with two abrupt interfaces on Ge(001), and has no native oxide, interlayer, hydrogen or fixed charge. The insulator has just enough extra anions to take the electrons of the faces' cut bonds. The insulator was melted and quenched between the faces by the learned potential PET-MAD, with every mass set to 25 u, under restraints that keep the channel whole, its back bonds free of anions, the anions apart and the film unpolarised. Then r²SCAN relaxed it for up to about eight steps at one k-point, with the channel's inner planes held, and lined up the two sides by the potentials at their atoms. The insulator's edges are medians over 6 cells of the glass alone, which PET-MAD quenched and r²SCAN relaxed. They are from PBE0 with 1/ε∞ of exact exchange, in one snapshot of PET-MAD's zero-point and 300 K vibrations. The channel's edges are HSE06's at r²SCAN's lattice, with the valence edge raised as spin–orbit coupling raises r²SCAN's. The code is our DFT code, but for the channel's lattice and spin–orbit shift and the glass's ε∞, which are VASP's.", "check_against_measurements": {"summary": "This method failed its check, against internal photoemission from one group on 12 channels and photoemission from seven groups on silicon. Between channels, a change in the insulator's conduction edge over the channel's valence edge was 0.68 eV off (root mean square), where 0.5 was allowed and predicting no change gives 0.70. A change of insulator was 0.69 eV off for electrons, against 0.64, and 0.87 for holes, against 0.92. Without silica, both were about twice as far off as predicting no change. Against internal photoemission, the conduction edges of insulators other than silica lay 0.5 eV too low on silicon, on average, and 0.5 eV too high on germanium. Barriers for holes were 0.7 eV too high on average, and Al₂O₃'s and HfO₂'s on silicon 0.9 to 2.3 eV too high. Nine of the alloy channels weren't compared, SiGe among them. The channel's gap, which the barrier for electrons subtracts, is unchecked, as are the density, the permittivity and the bonds.", "properties": {}}, "caveats": ["The potential feels no long-range field, and it sets where the ions near the interface end up, and so the interface's dipole. Melting eight pairs again in r²SCAN moved their mean barriers by up to 0.7 eV, and the standard errors leave that out.", "A stack has a gap if r²SCAN gives it over 0.3 eV at its one k-point. The others are averaged in, and the mean is unsound if they are the majority.", "By our own rule, a cell is partly crystallised if its cations' strongest Bragg peak is over half a perfect crystal's. Glassy ones have 0.15 to 0.4 of it, and some lie between.", "The hybrid's gaps of these glasses can miss those of real films by about 2 eV either way. Silica's is 9.9 eV against a measured 8.9 (Afanas'ev and Stesmans, 2000)."], "this_stack": {"electron_barrier_ev": 1.515, "hole_barrier_ev": 2.647, "r2scan_gap_at_one_k_point_ev": 0.604}, "mean_of_all_stacks": {"electron_barrier_ev": 1.219, "hole_barrier_ev": 2.943, "percent_with_a_gap": 90.0}, "partly_crystallised": false, "strongest_bragg_peak_of_the_cations": 0.185, "mean_atom_of_the_channel_faces": {"bonds_to_insulator_anions": 2.0, "bonds_to_insulator_cations": 0.0, "bonds_along_the_face": 0.0, "share_with_under_four_bonds": 0.062}, "largest_force_left_ev_angstrom": 0.131, "quench_ps": 14.1, "structure_from_learned_potential": {"lattice_angstrom": [[11.361, 0.0, 0.0], [0.0, 11.361, 0.0], [0.0, 0.0, 30.691]], "sites_fractional": [["Ge", 0.0177, 0.0172, 0.4613], ["Ge", 0.2217, 0.2344, 0.464], ["Ge", 0.9885, 0.4978, 0.4592], ["Ge", 0.2814, 0.7863, 0.4635], ["Ge", 0.4983, 0.0044, 0.4695], ["Ge", 0.7863, 0.2811, 0.465], ["Ge", 0.5339, 0.5281, 0.4718], ["Ge", 0.7362, 0.7528, 0.4724], ["Ge", 0.1249, 0.3793, 0.4157], ["Ge", 0.3767, 0.1311, 0.4198], ["Ge", 0.1332, 0.881, 0.4158], ["Ge", 0.3842, 0.6283, 0.4221], ["Ge", 0.6312, 0.3827, 0.4212], ["Ge", 0.8792, 0.1314, 0.4165], ["Ge", 0.6271, 0.8836, 0.4201], ["Ge", 0.8698, 0.6396, 0.4193], ["Ge", 0.0029, 0.2532, 0.3696], ["Ge", 0.2551, 0.0067, 0.3703], ["Ge", 0.0021, 0.7542, 0.3722], ["Ge", 0.2566, 0.5048, 0.3731], ["Ge", 0.5032, 0.2566, 0.3737], ["Ge", 0.7527, 0.0028, 0.3722], ["Ge", 0.5048, 0.7521, 0.3726], ["Ge", 0.7519, 0.5061, 0.372], ["Ge", 0.125, 0.125, 0.3239], ["Ge", 0.375, 0.375, 0.3239], ["Ge", 0.125, 0.625, 0.3239], ["Ge", 0.375, 0.875, 0.3239], ["Ge", 0.625, 0.125, 0.3239], ["Ge", 0.875, 0.375, 0.3239], ["Ge", 0.625, 0.625, 0.3239], ["Ge", 0.875, 0.875, 0.3239], ["Ge", 0.0, 0.0, 0.2776], ["Ge", 0.25, 0.25, 0.2776], ["Ge", 0.0, 0.5, 0.2776], ["Ge", 0.25, 0.75, 0.2776], ["Ge", 0.5, 0.0, 0.2776], ["Ge", 0.75, 0.25, 0.2776], ["Ge", 0.5, 0.5, 0.2776], ["Ge", 0.75, 0.75, 0.2776], ["Ge", 0.125, 0.375, 0.2314], ["Ge", 0.375, 0.125, 0.2314], ["Ge", 0.125, 0.875, 0.2314], ["Ge", 0.375, 0.625, 0.2314], ["Ge", 0.625, 0.375, 0.2314], ["Ge", 0.875, 0.125, 0.2314], ["Ge", 0.625, 0.875, 0.2314], ["Ge", 0.875, 0.625, 0.2314], ["Ge", 0.0, 0.25, 0.1851], ["Ge", 0.25, 0.0, 0.1851], ["Ge", 0.0, 0.75, 0.1851], ["Ge", 0.25, 0.5, 0.1851], ["Ge", 0.5, 0.25, 0.1851], ["Ge", 0.75, 0.0, 0.1851], ["Ge", 0.5, 0.75, 0.1851], ["Ge", 0.75, 0.5, 0.1851], ["Ge", 0.125, 0.125, 0.1388], ["Ge", 0.375, 0.375, 0.1388], ["Ge", 0.125, 0.625, 0.1388], ["Ge", 0.375, 0.875, 0.1388], ["Ge", 0.625, 0.125, 0.1388], ["Ge", 0.875, 0.375, 0.1388], ["Ge", 0.625, 0.625, 0.1388], ["Ge", 0.875, 0.875, 0.1388], ["Ge", 0.0023, 0.9985, 0.0906], ["Ge", 0.2512, 0.2468, 0.0885], ["Ge", 0.0062, 0.4938, 0.0929], ["Ge", 0.2537, 0.7454, 0.092], ["Ge", 0.5006, 0.9996, 0.0896], ["Ge", 0.7516, 0.2484, 0.0966], ["Ge", 0.4956, 0.5041, 0.0919], ["Ge", 0.7464, 0.7521, 0.0905], ["Ge", 0.1288, 0.3757, 0.0416], ["Ge", 0.3796, 0.1232, 0.0398], ["Ge", 0.1266, 0.8667, 0.0453], ["Ge", 0.392, 0.642, 0.0423], ["Ge", 0.6269, 0.3705, 0.0535], ["Ge", 0.8728, 0.1314, 0.0495], ["Ge", 0.6253, 0.8763, 0.0402], ["Ge", 0.8756, 0.6185, 0.0507], ["Ge", 0.9716, 0.269, 0.0001], ["Ge", 0.2778, 0.9594, 0.9987], ["Ge", 0.0082, 0.7213, 0.0026], ["Ge", 0.2407, 0.5303, 0.9999], ["Ge", 0.5271, 0.2499, 0.9997], ["Ge", 0.7298, 0.0384, 0.001], ["Ge", 0.5068, 0.7815, 0.9785], ["Ge", 0.7668, 0.4743, 0.0081], ["Ti", 0.5385, 0.6023, 0.6583], ["Zr", 0.4953, 0.494, 0.7495], ["Ti", 0.5011, 0.8037, 0.7902], ["O", 0.9663, 0.7812, 0.8658], ["Ti", 0.3029, 0.255, 0.6563], ["O", 0.8533, 0.2155, 0.7386], ["O", 0.8854, 0.3949, 0.4805], ["O", 0.8608, 0.6433, 0.6521], ["O", 0.1653, 0.6296, 0.6709], ["O", 0.8577, 0.2167, 0.8857], ["O", 0.1599, 0.7292, 0.902], ["O", 0.9837, 0.2552, 0.5573], ["O", 0.5913, 0.4709, 0.6223], ["Ti", 0.8868, 0.8926, 0.5569], ["Ti", 0.8654, 0.519, 0.6129], ["Ti", 0.7574, 0.6102, 0.7485], ["Ti", 0.7308, 0.9335, 0.7559], ["O", 0.2267, 0.7525, 0.5139], ["O", 0.8513, 0.0497, 0.5773], ["O", 0.3807, 0.9184, 0.7905], ["Zr", 0.3428, 0.7203, 0.8931], ["O", 0.7204, 0.719, 0.8723], ["Ti", 0.685, 0.2201, 0.7362], ["O", 0.4698, 0.6561, 0.9411], ["Ti", 0.1497, 0.8478, 0.7529], ["O", 0.2293, 0.2586, 0.9473], ["O", 0.6734, 0.5385, 0.9681], ["O", 0.0064, 0.5386, 0.5875], ["Ti", 0.9744, 0.5164, 0.7975], ["O", 0.6847, 0.1561, 0.6028], ["O", 0.5051, 0.355, 0.9574], ["O", 0.1975, 0.3078, 0.6074], ["O", 0.0071, 0.7973, 0.5723], ["O", 0.8889, 0.1491, 0.6538], ["Ti", 0.2439, 0.2347, 0.8359], ["Ti", 0.2764, 0.7403, 0.6626], ["Zr", 0.6349, 0.2935, 0.6392], ["O", 0.1146, 0.1275, 0.4819], ["O", 0.2365, 0.843, 0.6192], ["O", 0.8689, 0.9147, 0.7902], ["O", 0.7452, 0.3592, 0.6889], ["O", 0.3246, 0.456, 0.7693], ["Ti", 0.3715, 0.0034, 0.8435], ["O", 0.8272, 0.9729, 0.7036], ["O", 0.3521, 0.1359, 0.8032], ["O", 0.8755, 0.4961, 0.7421], ["O", 0.586, 0.8575, 0.9348], ["O", 0.0222, 0.8017, 0.727], ["Ti", 0.1841, 0.3496, 0.7384], ["O", 0.6331, 0.6428, 0.4904], ["O", 0.6056, 0.4958, 0.8824], ["O", 0.5137, 0.4792, 0.5251], ["O", 0.578, 0.3371, 0.7523], ["Ti", 0.8706, 0.0585, 0.9026], ["Zr", 0.8991, 0.8036, 0.677], ["O", 0.1174, 0.8985, 0.8138], ["O", 0.6775, 0.0766, 0.7678], ["O", 0.9359, 0.7252, 0.9523], ["O", 0.0257, 0.0117, 0.8922], ["O", 0.8198, 0.0136, 0.9555], ["O", 0.0815, 0.5715, 0.8372], ["O", 0.657, 0.5528, 0.7938], ["O", 0.229, 0.5834, 0.5902], ["O", 0.449, 0.7528, 0.667], ["Zr", 0.9751, 0.0971, 0.7048], ["O", 0.789, 0.3541, 0.6015], ["O", 0.9567, 0.9544, 0.507], ["O", 0.2905, 0.4997, 0.9454], ["O", 0.3051, 0.3612, 0.8643], ["O", 0.1171, 0.6185, 0.9828], ["Zr", 0.1402, 0.4855, 0.6332], ["Zr", 0.1149, 0.6655, 0.5518], ["O", 0.6641, 0.8442, 0.8086], ["O", 0.2412, 0.2839, 0.5173], ["O", 0.8637, 0.513, 0.88], ["Ti", 0.5468, 0.5014, 0.9359], ["O", 0.8268, 0.8815, 0.6222], ["O", 0.6271, 0.1423, 0.979], ["O", 0.1004, 0.2659, 0.8762], ["O", 0.4875, 0.7793, 0.8549], ["O", 0.9367, 0.3732, 0.8198], ["O", 0.7778, 0.8108, 0.523], ["Ti", 0.1427, 0.1359, 0.9228], ["O", 0.1949, 0.0159, 0.9558], ["O", 0.4504, 0.2718, 0.6411], ["O", 0.2529, 0.1027, 0.8742], ["O", 0.6457, 0.1604, 0.6853], ["O", 0.3182, 0.5996, 0.851], ["O", 0.5778, 0.8642, 0.7364], ["O", 0.3029, 0.2277, 0.7218], ["Ti", 0.5076, 0.9039, 0.6845], ["O", 0.0582, 0.4521, 0.9154], ["O", 0.752, 0.225, 0.5164], ["Ti", 0.2303, 0.5699, 0.8006], ["O", 0.2855, 0.8848, 0.8739], ["O", 0.0527, 0.268, 0.7126], ["Ti", 0.2129, 0.3848, 0.9122], ["O", 0.5458, 0.6714, 0.5992], ["Ti", 0.1377, 0.222, 0.5602], ["O", 0.7652, 0.5729, 0.5701], ["Ti", 0.7672, 0.0346, 0.6362], ["O", 0.786, 0.7578, 0.7284], ["Ti", 0.8977, 0.3611, 0.705], ["Ti", 0.111, 0.8771, 0.8687], ["O", 0.7775, 0.9486, 0.8729], ["Ti", 0.8277, 0.2175, 0.5693], ["O", 0.4586, 0.6662, 0.7719], ["Ti", 0.8344, 0.8142, 0.8322], ["O", 0.2466, 0.1005, 0.6521], ["O", 0.1588, 0.2655, 0.7895], ["O", 0.1414, 0.0676, 0.5756], ["O", 0.8644, 0.3746, 0.9805], ["O", 0.9685, 0.4286, 0.6578], ["Ti", 0.163, 0.9856, 0.6261], ["O", 0.2598, 0.8345, 0.7079], ["O", 0.854, 0.6471, 0.8051], ["O", 0.6203, 0.9518, 0.6505], ["O", 0.1021, 0.4862, 0.7616], ["O", 0.004, 0.1856, 0.9531], ["O", 0.2117, 0.7065, 0.7776], ["Zr", 0.012, 0.6281, 0.9045], ["Ti", 0.3113, 0.0788, 0.7446], ["Ti", 0.6074, 0.5572, 0.569], ["O", 0.2331, 0.3964, 0.6813], ["O", 0.0599, 0.5727, 0.5002], ["O", 0.4299, 0.5237, 0.6872], ["Ti", 0.949, 0.3473, 0.8776], ["O", 0.3631, 0.8484, 0.9701], ["O", 0.1581, 0.0243, 0.7415], ["O", 0.4179, 0.0229, 0.7069], ["O", 0.0351, 0.9603, 0.6619], ["O", 0.6344, 0.5825, 0.7085], ["Ti", 0.6135, 0.8764, 0.8777], ["O", 0.3926, 0.8895, 0.4766], ["O", 0.5171, 0.0066, 0.8659], ["Ti", 0.7258, 0.5729, 0.852]]}, "structure_after_r2scan": {"lattice_angstrom": [[11.361, 0.0, 0.0], [0.0, 11.361, 0.0], [0.0, 0.0, 30.691]], "sites_fractional": [["Ge", 0.0137, 0.0056, 0.4571], ["Ge", 0.2177, 0.2202, 0.4642], ["Ge", 0.9858, 0.4989, 0.4623], ["Ge", 0.2683, 0.7784, 0.4644], ["Ge", 0.4893, 0.9911, 0.4837], ["Ge", 0.7811, 0.2824, 0.4641], ["Ge", 0.525, 0.5261, 0.4665], ["Ge", 0.723, 0.7548, 0.4657], ["Ge", 0.1227, 0.3762, 0.417], ["Ge", 0.3849, 0.1178, 0.4208], ["Ge", 0.1326, 0.8766, 0.413], ["Ge", 0.3741, 0.6269, 0.4206], ["Ge", 0.6276, 0.3804, 0.4192], ["Ge", 0.8732, 0.1288, 0.4171], ["Ge", 0.6105, 0.8951, 0.4177], ["Ge", 0.8699, 0.6384, 0.4179], ["Ge", 1.0, 0.2505, 0.3707], ["Ge", 0.2569, 0.0059, 0.3705], ["Ge", 0.0009, 0.7517, 0.3705], ["Ge", 0.2522, 0.5008, 0.3723], ["Ge", 0.4995, 0.2519, 0.3731], ["Ge", 0.749, 0.001, 0.3711], ["Ge", 0.5007, 0.7518, 0.3727], ["Ge", 0.7512, 0.5046, 0.3719], ["Ge", 0.125, 0.125, 0.3239], ["Ge", 0.375, 0.375, 0.3239], ["Ge", 0.125, 0.625, 0.3239], ["Ge", 0.375, 0.875, 0.3239], ["Ge", 0.625, 0.125, 0.3239], ["Ge", 0.875, 0.375, 0.3239], ["Ge", 0.625, 0.625, 0.3239], ["Ge", 0.875, 0.875, 0.3239], ["Ge", 0.0, 0.0, 0.2776], ["Ge", 0.25, 0.25, 0.2776], ["Ge", 0.0, 0.5, 0.2776], ["Ge", 0.25, 0.75, 0.2776], ["Ge", 0.5, 0.0, 0.2776], ["Ge", 0.75, 0.25, 0.2776], ["Ge", 0.5, 0.5, 0.2776], ["Ge", 0.75, 0.75, 0.2776], ["Ge", 0.125, 0.375, 0.2314], ["Ge", 0.375, 0.125, 0.2314], ["Ge", 0.125, 0.875, 0.2314], ["Ge", 0.375, 0.625, 0.2314], ["Ge", 0.625, 0.375, 0.2314], ["Ge", 0.875, 0.125, 0.2314], ["Ge", 0.625, 0.875, 0.2314], ["Ge", 0.875, 0.625, 0.2314], ["Ge", 0.0, 0.25, 0.1851], ["Ge", 0.25, 0.0, 0.1851], ["Ge", 0.0, 0.75, 0.1851], ["Ge", 0.25, 0.5, 0.1851], ["Ge", 0.5, 0.25, 0.1851], ["Ge", 0.75, 0.0, 0.1851], ["Ge", 0.5, 0.75, 0.1851], ["Ge", 0.75, 0.5, 0.1851], ["Ge", 0.125, 0.125, 0.1388], ["Ge", 0.375, 0.375, 0.1388], ["Ge", 0.125, 0.625, 0.1388], ["Ge", 0.375, 0.875, 0.1388], ["Ge", 0.625, 0.125, 0.1388], ["Ge", 0.875, 0.375, 0.1388], ["Ge", 0.625, 0.625, 0.1388], ["Ge", 0.875, 0.875, 0.1388], ["Ge", 0.0018, 0.9976, 0.0914], ["Ge", 0.2507, 0.2456, 0.0887], ["Ge", 0.0068, 0.4925, 0.0925], ["Ge", 0.2528, 0.7431, 0.0909], ["Ge", 0.5022, 0.9979, 0.09], ["Ge", 0.7538, 0.2455, 0.0965], ["Ge", 0.4991, 0.5012, 0.0927], ["Ge", 0.7466, 0.7526, 0.0907], ["Ge", 0.1251, 0.3689, 0.0399], ["Ge", 0.3772, 0.119, 0.0406], ["Ge", 0.119, 0.8636, 0.0446], ["Ge", 0.3902, 0.6286, 0.0416], ["Ge", 0.6273, 0.3673, 0.0535], ["Ge", 0.8718, 0.1261, 0.0484], ["Ge", 0.622, 0.8726, 0.039], ["Ge", 0.8729, 0.6158, 0.0504], ["Ge", 0.9664, 0.2643, 0.999], ["Ge", 0.2722, 0.956, 0.0007], ["Ge", 0.0094, 0.7095, 0.0013], ["Ge", 0.2421, 0.5175, 0.9977], ["Ge", 0.5248, 0.2446, 0.0016], ["Ge", 0.7259, 0.0352, 0.0006], ["Ge", 0.4912, 0.7647, 0.9822], ["Ge", 0.7655, 0.4707, 0.008], ["Ti", 0.5122, 0.5792, 0.6564], ["Zr", 0.474, 0.4683, 0.7467], ["Ti", 0.4779, 0.7583, 0.7944], ["O", 0.9472, 0.768, 0.861], ["Ti", 0.2847, 0.2324, 0.651], ["O", 0.8194, 0.1979, 0.737], ["O", 0.8811, 0.394, 0.4803], ["O", 0.8362, 0.633, 0.6463], ["O", 0.1335, 0.6047, 0.6737], ["O", 0.8455, 0.1903, 0.8807], ["O", 0.1344, 0.7032, 0.8984], ["O", 0.9673, 0.2506, 0.5555], ["O", 0.5669, 0.4521, 0.6183], ["Ti", 0.8735, 0.8891, 0.5467], ["Ti", 0.8472, 0.5061, 0.609], ["Ti", 0.7366, 0.5956, 0.7452], ["Ti", 0.6939, 0.9021, 0.7528], ["O", 0.2123, 0.7519, 0.5156], ["O", 0.852, 0.0416, 0.5589], ["O", 0.3653, 0.8682, 0.7977], ["Zr", 0.3163, 0.6836, 0.8949], ["O", 0.7108, 0.6949, 0.8717], ["Ti", 0.6551, 0.1923, 0.7362], ["O", 0.4532, 0.6356, 0.9436], ["Ti", 0.1258, 0.8337, 0.7437], ["O", 0.2176, 0.2528, 0.9417], ["O", 0.6752, 0.532, 0.9659], ["O", 0.9917, 0.5324, 0.586], ["Ti", 0.9533, 0.4953, 0.794], ["O", 0.6689, 0.1304, 0.6006], ["O", 0.4938, 0.3544, 0.9609], ["O", 0.1752, 0.2924, 0.6047], ["O", 0.9725, 0.7869, 0.5754], ["O", 0.8524, 0.1293, 0.6518], ["Ti", 0.2262, 0.2053, 0.8335], ["Ti", 0.239, 0.7078, 0.6529], ["Zr", 0.6166, 0.2769, 0.6347], ["O", 0.107, 0.1147, 0.4811], ["O", 0.1898, 0.8136, 0.6094], ["O", 0.8374, 0.8973, 0.7856], ["O", 0.7178, 0.3448, 0.6851], ["O", 0.2969, 0.4273, 0.7634], ["Ti", 0.3551, 0.97, 0.8451], ["O", 0.7947, 0.9577, 0.7028], ["O", 0.3337, 0.0978, 0.8028], ["O", 0.8504, 0.4757, 0.7394], ["O", 0.5799, 0.8273, 0.9376], ["O", 0.9934, 0.7939, 0.7203], ["Ti", 0.169, 0.3345, 0.7351], ["O", 0.6245, 0.6415, 0.4806], ["O", 0.5895, 0.479, 0.8812], ["O", 0.4989, 0.4825, 0.5203], ["O", 0.5566, 0.3128, 0.7536], ["Ti", 0.8546, 0.0338, 0.8987], ["Zr", 0.8689, 0.7963, 0.6695], ["O", 0.1102, 0.8791, 0.8103], ["O", 0.6385, 0.0465, 0.7636], ["O", 0.9367, 0.686, 0.9512], ["O", 0.0127, 0.9922, 0.8918], ["O", 0.8091, 0.0034, 0.9533], ["O", 0.0607, 0.5622, 0.8298], ["O", 0.632, 0.5421, 0.7906], ["O", 0.2151, 0.5865, 0.598], ["O", 0.4069, 0.715, 0.6656], ["Zr", 0.9464, 0.081, 0.7026], ["O", 0.7672, 0.3369, 0.5991], ["O", 0.964, 0.9095, 0.4972], ["O", 0.2682, 0.4972, 0.939], ["O", 0.2905, 0.3351, 0.8579], ["O", 0.1436, 0.6359, 0.9908], ["Zr", 0.114, 0.4671, 0.632], ["Zr", 0.102, 0.675, 0.5567], ["O", 0.6423, 0.8139, 0.8073], ["O", 0.23, 0.2691, 0.5179], ["O", 0.8455, 0.4868, 0.8693], ["Ti", 0.5442, 0.4937, 0.937], ["O", 0.7832, 0.8892, 0.6221], ["O", 0.6269, 0.1428, 0.9787], ["O", 0.0873, 0.241, 0.871], ["O", 0.4752, 0.7378, 0.8594], ["O", 0.9352, 0.3448, 0.8146], ["O", 0.7517, 0.8152, 0.517], ["Ti", 0.1284, 0.1209, 0.9219], ["O", 0.1867, 0.014, 0.9581], ["O", 0.4306, 0.2507, 0.6343], ["O", 0.2383, 0.0783, 0.8739], ["O", 0.6186, 0.1429, 0.6822], ["O", 0.2872, 0.5778, 0.848], ["O", 0.5393, 0.8202, 0.7381], ["O", 0.2912, 0.2153, 0.7147], ["Ti", 0.4527, 0.8697, 0.6908], ["O", 0.042, 0.4355, 0.9071], ["O", 0.7357, 0.2254, 0.5143], ["Ti", 0.2145, 0.5581, 0.7931], ["O", 0.2682, 0.8553, 0.8773], ["O", 0.0205, 0.247, 0.7095], ["Ti", 0.1995, 0.3737, 0.9058], ["O", 0.533, 0.6582, 0.5998], ["Ti", 0.1176, 0.2063, 0.5577], ["O", 0.7457, 0.5543, 0.5656], ["Ti", 0.7154, 0.0213, 0.645], ["O", 0.7595, 0.7415, 0.7225], ["Ti", 0.8693, 0.3414, 0.7019], ["Ti", 0.0967, 0.8563, 0.8651], ["O", 0.7579, 0.9237, 0.8711], ["Ti", 0.8119, 0.1992, 0.5662], ["O", 0.4128, 0.6235, 0.7756], ["Ti", 0.8113, 0.7971, 0.8282], ["O", 0.2362, 0.0759, 0.6468], ["O", 0.1569, 0.2226, 0.781], ["O", 0.1144, 0.0511, 0.5733], ["O", 0.8621, 0.3721, 0.9799], ["O", 0.9423, 0.4137, 0.6546], ["Ti", 0.1387, 0.9658, 0.6227], ["O", 0.2274, 0.8242, 0.695], ["O", 0.8328, 0.6317, 0.7998], ["O", 0.568, 0.9276, 0.6605], ["O", 0.0816, 0.4643, 0.7581], ["O", 0.9951, 0.1836, 0.951], ["O", 0.1848, 0.6892, 0.7673], ["Zr", 0.9827, 0.6106, 0.8952], ["Ti", 0.2706, 0.0794, 0.7451], ["Ti", 0.5879, 0.5433, 0.5677], ["O", 0.2053, 0.374, 0.678], ["O", 0.0519, 0.5757, 0.5038], ["O", 0.4143, 0.4822, 0.6846], ["Ti", 0.9377, 0.3206, 0.8722], ["O", 0.357, 0.8462, 0.9724], ["O", 0.1229, 0.0086, 0.7365], ["O", 0.3795, 0.9951, 0.718], ["O", 0.0078, 0.9515, 0.6568], ["O", 0.606, 0.5684, 0.7071], ["Ti", 0.5965, 0.8427, 0.8803], ["O", 0.3822, 0.8788, 0.4747], ["O", 0.4996, 0.9719, 0.8681], ["Ti", 0.7032, 0.5522, 0.8479]]}, "definitions": "The barrier for holes is the channel's valence edge less the insulator's, and that for electrons is the insulator's conduction edge less the channel's. By our own rule, the glass's valence edge passes over one filled level for every 20 anions, which in oxides usually puts it 0.2 to 0.7 eV under the highest, and with nitrogen can put it further. Its conduction edge passes over up to as many empty levels that are spread over fewer than ten atoms.", "run_times": ["r²SCAN and HSE06 on the channel's crystal in our DFT code (8 atoms): 44 s on 16 vCPUs (Intel Xeon).", "melt, quench and vibrations of the glass with PET-MAD, 6 runs (105 atoms): 916 to 2,461 s each on 4 vCPUs (AMD EPYC, Intel Xeon).", "r²SCAN relaxation of the glass in our DFT code, 6 runs (105 atoms): 199 to 940 s each on 16 vCPUs (AMD EPYC, Intel Xeon).", "levels of the glass in our DFT code, once with HSE06 and twice with dielectric-dependent PBE0, 6 runs (105 atoms): 274 to 733 s each on 16 vCPUs (AMD EPYC, Intel Xeon).", "melt and quench of the insulator on the channel with PET-MAD, 10 runs (224 atoms): 957 to 1,257 s each on 16 vCPUs (AMD EPYC).", "r²SCAN relaxation of the stack in our DFT code, 10 runs (224 atoms): 175 to 385 s each on 16 vCPUs (AMD EPYC, Intel Xeon)."]}